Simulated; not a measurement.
{"series": "Sb in place of the X (X is the site's own atom), at the dangling bond that H166 leaves in a stack of Si₃N₄ on the polar faces of Al₀.₂₅Ga₀.₇₅N, and in stacks of the same bonding, by the channel's share of Al", "what_changes": "the channel's share of Al", "about": "These values are gathered from the members' own records, and the series may have further members that aren't given here. A pair of members is compared in the methods that have both. The methods disagree on it if two put it in opposite orders, each by more than any stated margin, and it's otherwise too close to tell if one is within that margin. Signs are counted likewise. A percentage is null where the mean size is within the margin. Agreement between methods doesn't show that they're right.", "quantities": [{"quantity": "the energy that passivation takes up, in eV, with atoms exchanged with their elements and the Fermi level at mid-gap in the material that each member names", "methods_and_checks": [{"for": ["0%: a dangling bond on Si, backed by three N, with GaN"], "about": "Plane-wave PAW DFT, with waves that fade out about a cutoff of 510 eV and end at 561, the one k-point (¼, ¼, ¼) and 0.01 eV of Gaussian smearing. The meta-GGA r²SCAN and the screened hybrid HSE06 each relaxed all the atoms, at a fixed lattice. The learned potential PET-MAD proposed the forms. Each defect is in its lowest held charge, and a group such as OH is whole unless a note says otherwise. A layer's band edges are calculated apart, in the same functional on a k-mesh, and lined up by the potential at its inner atoms. They are the bulk material's, and lack a thin layer's confinement, though a monolayer's are those of the lone sheet. A crystal's have r²SCAN's shift from spin–orbit coupling, which nothing else has, and a glass's lie in the tails of its bands. Against 10 measured activation energies of H₂'s reaction with dangling bonds and of the H's loss, with zero-point terms, HSE06 was 0.35 eV off on average (16% of their size). That missed our marks, but beat predicting no change between like cases. The others' mean misses were: HISS 0.36 eV (17%), r²SCAN 0.39 eV (18%). At the Si and Ge of a channel, its barriers counted from H₂ in the gas were on average 0.33 eV too low (21%), and its energies to free an H atom 0.48 eV too high (18%). Some of the measured barriers count from H₂ dissolved in the oxide, which could move that first error by 0.1 eV (6%) either way. Those are all in Si, SiGe, SiC or SiO₂, and no other material's, passivant's or step's energy was checked. r²SCAN's anharmonic X–H stretches were on average 2.6% from 12 measured ones, some of them on free surfaces. That failed our check, as it did no better between like cases than predicting no change. Against 10 measured levels of dangling bonds at Si and SiC under SiO₂, HSE06 was 0.58 eV off on average (28% of the gap). That failed our check, as it did no better between like cases than predicting no change. On Si its +1/0 levels were on average 0.31 eV too low (28%), and its 0/−1 levels 0.13 eV too high (12%). On SiC those of a C adatom over a second-layer C, which may not be the measured centre, were 2.01 eV too high (62%). On the hollow site, which was tried afterwards, its +1/0 level was 0.43 eV too low (13%), and its 0/−1 level 0.92 eV too high (28%). Against 46 measured levels of main-group defects in bulk crystals, placed in the middle of such stacks' channels, HSE06 gave a value for 43, and was 0.13 eV off on average (7% of the gap). That missed our marks, but beat predicting no change between like cases. Against 24 measured levels of transition metals placed likewise, HSE06 was 0.18 eV off on average (13% of the gap). That passed our check. Against 9 measured levels in insulators, which are less surely assigned, HSE06 gave a value for 7, and was 0.54 eV off on average (8% of the insulator's calculated gap), mostly too low. That missed our marks, but beat predicting no change between like cases. Against 36 measured valence offsets at insulators, HSE06 was 0.73 eV off on average (36% of their size), mostly too low. That missed our marks, but beat predicting no change between like cases. HSE06's isotropic hyperfine couplings were a median of 22% from 9 measured ones. That missed our marks, but beat predicting no change between like cases. For Si₃N₄ on the polar faces of GaN, the HSE06 barrier for holes from amorphous Si₃N₄ into GaN, at its (0001) face, is 0.10 eV (23%) over the median of 4 laboratories' measurements, which span 1.6 eV. For Si₃N₄ on the polar faces of GaN, the HSE06 barrier for holes from GaN into amorphous Si₃N₄, at its (000-1) face, is 0.51 eV (11% of the latter layer's calculated gap) under the median of 2 laboratories' measurements. At the nitride's K centre (a dangling bond on Si with three N behind it), HSE06 had the neutral's spin on that Si, as measured, at 6 of 6 sites, and the measured negative U at 2 of 6 sites (with no value at 1). The mean of its two levels was 1.22 eV too low (27% of the gap). This is no independent check. "}, {"for": ["25%: a dangling bond on Si, backed by three N, with Al₀.₂₅Ga₀.₇₅N"], "about": "Plane-wave PAW DFT, with waves that fade out about a cutoff of 510 eV and end at 561, the one k-point (¼, ¼, ¼) and 0.01 eV of Gaussian smearing. The meta-GGA r²SCAN and the screened hybrid HSE06 each relaxed all the atoms, at a fixed lattice. The learned potential PET-MAD proposed the forms. Each defect is in its lowest held charge, and a group such as OH is whole unless a note says otherwise. A layer's band edges are calculated apart, in the same functional on a k-mesh, and lined up by the potential at its inner atoms. They are the bulk material's, and lack a thin layer's confinement, though a monolayer's are those of the lone sheet. A crystal's have r²SCAN's shift from spin–orbit coupling, which nothing else has, and a glass's lie in the tails of its bands. Against 10 measured activation energies of H₂'s reaction with dangling bonds and of the H's loss, with zero-point terms, HSE06 was 0.35 eV off on average (16% of their size). That missed our marks, but beat predicting no change between like cases. The others' mean misses were: HISS 0.36 eV (17%), r²SCAN 0.39 eV (18%). At the Si and Ge of a channel, its barriers counted from H₂ in the gas were on average 0.33 eV too low (21%), and its energies to free an H atom 0.48 eV too high (18%). Some of the measured barriers count from H₂ dissolved in the oxide, which could move that first error by 0.1 eV (6%) either way. Those are all in Si, SiGe, SiC or SiO₂, and no other material's, passivant's or step's energy was checked. r²SCAN's anharmonic X–H stretches were on average 2.6% from 12 measured ones, some of them on free surfaces. That failed our check, as it did no better between like cases than predicting no change. Against 10 measured levels of dangling bonds at Si and SiC under SiO₂, HSE06 was 0.58 eV off on average (28% of the gap). That failed our check, as it did no better between like cases than predicting no change. On Si its +1/0 levels were on average 0.31 eV too low (28%), and its 0/−1 levels 0.13 eV too high (12%). On SiC those of a C adatom over a second-layer C, which may not be the measured centre, were 2.01 eV too high (62%). On the hollow site, which was tried afterwards, its +1/0 level was 0.43 eV too low (13%), and its 0/−1 level 0.92 eV too high (28%). Against 46 measured levels of main-group defects in bulk crystals, placed in the middle of such stacks' channels, HSE06 gave a value for 43, and was 0.13 eV off on average (7% of the gap). That missed our marks, but beat predicting no change between like cases. Against 24 measured levels of transition metals placed likewise, HSE06 was 0.18 eV off on average (13% of the gap). That passed our check. Against 9 measured levels in insulators, which are less surely assigned, HSE06 gave a value for 7, and was 0.54 eV off on average (8% of the insulator's calculated gap), mostly too low. That missed our marks, but beat predicting no change between like cases. Against 36 measured valence offsets at insulators, HSE06 was 0.73 eV off on average (36% of their size), mostly too low. That missed our marks, but beat predicting no change between like cases. HSE06's isotropic hyperfine couplings were a median of 22% from 9 measured ones. That missed our marks, but beat predicting no change between like cases. For Si₃N₄ on the polar faces of Al₀.₂₅Ga₀.₇₅N, the HSE06 barrier for holes from Al₀.₂₅Ga₀.₇₅N into amorphous Si₃N₄, at its (0001) face, is 0.83 eV (19% of the latter layer's calculated gap) under one laboratory's measurement. For Si₃N₄ on the polar faces of Al₀.₂₅Ga₀.₇₅N, the HSE06 barrier for electrons from Al₀.₂₅Ga₀.₇₅N into amorphous Si₃N₄, at its (0001) face, is 0.70 eV (94%) over one laboratory's measurement. At the nitride's K centre (a dangling bond on Si with three N behind it), HSE06 had the neutral's spin on that Si, as measured, at 6 of 6 sites, and the measured negative U at 2 of 6 sites (with no value at 1). The mean of its two levels was 1.22 eV too low (27% of the gap). This is no independent check. "}], "members": [{"member": "0%: a dangling bond on Si, backed by three N, with GaN", "note": "With the passivant: In HSE06's charge +2 the stack's own anions have bonded to each other (N273–N283), which takes two holes. A level that makes such a bond may be the stack's own, and the search reaches it beside only some defects. ", "HSE06": 1.57, "HISS": 1.69, "r²SCAN": 1.56}, {"member": "25%: a dangling bond on Si, backed by three N, with Al₀.₂₅Ga₀.₇₅N", "note": "With the passivant: In r²SCAN charge 0 lies 0.15 eV lower, by its relaxation alone, once the defect has moved to a site nearby, which isn't counted here. With the passivant: In HSE06's charge +2 the stack's own anions have bonded to each other (N273–N283), which takes two holes. A level that makes such a bond may be the stack's own, and the search reaches it beside only some defects. ", "HSE06": 1.56, "HISS": 1.68, "r²SCAN": 1.55}], "agreement": {"margin": 0.05, "all methods": {"on_each_member's_sign": {"agree": 2, "disagree": 0}, "on_each_pair's_order": {"agree": 0, "disagree": 0, "too_close_to_tell": 1}}, "HISS against HSE06": {"on_each_member's_sign": {"agree": 2, "disagree": 0}, "on_each_pair's_order": {"agree": 0, "disagree": 0, "too_close_to_tell": 1}, "mean_difference": 0.12, "mean_absolute_difference_as_percent_of_the_mean_size": 7.7, "mean_absolute_difference_in_changes_between_members_as_percent_of_their_mean_size": null}, "r²SCAN against HSE06": {"on_each_member's_sign": {"agree": 2, "disagree": 0}, "on_each_pair's_order": {"agree": 0, "disagree": 0, "too_close_to_tell": 1}, "mean_difference": -0.01, "mean_absolute_difference_as_percent_of_the_mean_size": 0.6, "mean_absolute_difference_in_changes_between_members_as_percent_of_their_mean_size": null}}}, {"quantity": "the level 0/−1 with the passivant, in eV over the valence edge of the material that each member names", "methods_and_checks": [{"for": ["0%: a dangling bond on Si, backed by three N, with GaN"], "about": "Plane-wave PAW DFT, with waves that fade out about a cutoff of 510 eV and end at 561, the one k-point (¼, ¼, ¼) and 0.01 eV of Gaussian smearing. The meta-GGA r²SCAN and the screened hybrid HSE06 each relaxed all the atoms, at a fixed lattice. The learned potential PET-MAD proposed the forms. Each defect is in its lowest held charge, and a group such as OH is whole unless a note says otherwise. A layer's band edges are calculated apart, in the same functional on a k-mesh, and lined up by the potential at its inner atoms. They are the bulk material's, and lack a thin layer's confinement, though a monolayer's are those of the lone sheet. A crystal's have r²SCAN's shift from spin–orbit coupling, which nothing else has, and a glass's lie in the tails of its bands. Against 10 measured activation energies of H₂'s reaction with dangling bonds and of the H's loss, with zero-point terms, HSE06 was 0.35 eV off on average (16% of their size). That missed our marks, but beat predicting no change between like cases. The others' mean misses were: HISS 0.36 eV (17%), r²SCAN 0.39 eV (18%). At the Si and Ge of a channel, its barriers counted from H₂ in the gas were on average 0.33 eV too low (21%), and its energies to free an H atom 0.48 eV too high (18%). Some of the measured barriers count from H₂ dissolved in the oxide, which could move that first error by 0.1 eV (6%) either way. Those are all in Si, SiGe, SiC or SiO₂, and no other material's, passivant's or step's energy was checked. r²SCAN's anharmonic X–H stretches were on average 2.6% from 12 measured ones, some of them on free surfaces. That failed our check, as it did no better between like cases than predicting no change. Against 10 measured levels of dangling bonds at Si and SiC under SiO₂, HSE06 was 0.58 eV off on average (28% of the gap). That failed our check, as it did no better between like cases than predicting no change. On Si its +1/0 levels were on average 0.31 eV too low (28%), and its 0/−1 levels 0.13 eV too high (12%). On SiC those of a C adatom over a second-layer C, which may not be the measured centre, were 2.01 eV too high (62%). On the hollow site, which was tried afterwards, its +1/0 level was 0.43 eV too low (13%), and its 0/−1 level 0.92 eV too high (28%). Against 46 measured levels of main-group defects in bulk crystals, placed in the middle of such stacks' channels, HSE06 gave a value for 43, and was 0.13 eV off on average (7% of the gap). That missed our marks, but beat predicting no change between like cases. Against 24 measured levels of transition metals placed likewise, HSE06 was 0.18 eV off on average (13% of the gap). That passed our check. Against 9 measured levels in insulators, which are less surely assigned, HSE06 gave a value for 7, and was 0.54 eV off on average (8% of the insulator's calculated gap), mostly too low. That missed our marks, but beat predicting no change between like cases. Against 36 measured valence offsets at insulators, HSE06 was 0.73 eV off on average (36% of their size), mostly too low. That missed our marks, but beat predicting no change between like cases. HSE06's isotropic hyperfine couplings were a median of 22% from 9 measured ones. That missed our marks, but beat predicting no change between like cases. For Si₃N₄ on the polar faces of GaN, the HSE06 barrier for holes from amorphous Si₃N₄ into GaN, at its (0001) face, is 0.10 eV (23%) over the median of 4 laboratories' measurements, which span 1.6 eV. For Si₃N₄ on the polar faces of GaN, the HSE06 barrier for holes from GaN into amorphous Si₃N₄, at its (000-1) face, is 0.51 eV (11% of the latter layer's calculated gap) under the median of 2 laboratories' measurements. At the nitride's K centre (a dangling bond on Si with three N behind it), HSE06 had the neutral's spin on that Si, as measured, at 6 of 6 sites, and the measured negative U at 2 of 6 sites (with no value at 1). The mean of its two levels was 1.22 eV too low (27% of the gap). This is no independent check. "}, {"for": ["25%: a dangling bond on Si, backed by three N, with Al₀.₂₅Ga₀.₇₅N"], "about": "Plane-wave PAW DFT, with waves that fade out about a cutoff of 510 eV and end at 561, the one k-point (¼, ¼, ¼) and 0.01 eV of Gaussian smearing. The meta-GGA r²SCAN and the screened hybrid HSE06 each relaxed all the atoms, at a fixed lattice. The learned potential PET-MAD proposed the forms. Each defect is in its lowest held charge, and a group such as OH is whole unless a note says otherwise. A layer's band edges are calculated apart, in the same functional on a k-mesh, and lined up by the potential at its inner atoms. They are the bulk material's, and lack a thin layer's confinement, though a monolayer's are those of the lone sheet. A crystal's have r²SCAN's shift from spin–orbit coupling, which nothing else has, and a glass's lie in the tails of its bands. Against 10 measured activation energies of H₂'s reaction with dangling bonds and of the H's loss, with zero-point terms, HSE06 was 0.35 eV off on average (16% of their size). That missed our marks, but beat predicting no change between like cases. The others' mean misses were: HISS 0.36 eV (17%), r²SCAN 0.39 eV (18%). At the Si and Ge of a channel, its barriers counted from H₂ in the gas were on average 0.33 eV too low (21%), and its energies to free an H atom 0.48 eV too high (18%). Some of the measured barriers count from H₂ dissolved in the oxide, which could move that first error by 0.1 eV (6%) either way. Those are all in Si, SiGe, SiC or SiO₂, and no other material's, passivant's or step's energy was checked. r²SCAN's anharmonic X–H stretches were on average 2.6% from 12 measured ones, some of them on free surfaces. That failed our check, as it did no better between like cases than predicting no change. Against 10 measured levels of dangling bonds at Si and SiC under SiO₂, HSE06 was 0.58 eV off on average (28% of the gap). That failed our check, as it did no better between like cases than predicting no change. On Si its +1/0 levels were on average 0.31 eV too low (28%), and its 0/−1 levels 0.13 eV too high (12%). On SiC those of a C adatom over a second-layer C, which may not be the measured centre, were 2.01 eV too high (62%). On the hollow site, which was tried afterwards, its +1/0 level was 0.43 eV too low (13%), and its 0/−1 level 0.92 eV too high (28%). Against 46 measured levels of main-group defects in bulk crystals, placed in the middle of such stacks' channels, HSE06 gave a value for 43, and was 0.13 eV off on average (7% of the gap). That missed our marks, but beat predicting no change between like cases. Against 24 measured levels of transition metals placed likewise, HSE06 was 0.18 eV off on average (13% of the gap). That passed our check. Against 9 measured levels in insulators, which are less surely assigned, HSE06 gave a value for 7, and was 0.54 eV off on average (8% of the insulator's calculated gap), mostly too low. That missed our marks, but beat predicting no change between like cases. Against 36 measured valence offsets at insulators, HSE06 was 0.73 eV off on average (36% of their size), mostly too low. That missed our marks, but beat predicting no change between like cases. HSE06's isotropic hyperfine couplings were a median of 22% from 9 measured ones. That missed our marks, but beat predicting no change between like cases. For Si₃N₄ on the polar faces of Al₀.₂₅Ga₀.₇₅N, the HSE06 barrier for holes from Al₀.₂₅Ga₀.₇₅N into amorphous Si₃N₄, at its (0001) face, is 0.83 eV (19% of the latter layer's calculated gap) under one laboratory's measurement. For Si₃N₄ on the polar faces of Al₀.₂₅Ga₀.₇₅N, the HSE06 barrier for electrons from Al₀.₂₅Ga₀.₇₅N into amorphous Si₃N₄, at its (0001) face, is 0.70 eV (94%) over one laboratory's measurement. At the nitride's K centre (a dangling bond on Si with three N behind it), HSE06 had the neutral's spin on that Si, as measured, at 6 of 6 sites, and the measured negative U at 2 of 6 sites (with no value at 1). The mean of its two levels was 1.22 eV too low (27% of the gap). This is no independent check. "}], "members": [{"member": "0%: a dangling bond on Si, backed by three N, with GaN", "note": "With the passivant: In HSE06's charge +2 the stack's own anions have bonded to each other (N273–N283), which takes two holes. A level that makes such a bond may be the stack's own, and the search reaches it beside only some defects. ", "HSE06": 2.62, "HISS": 3.12, "TASK": 2.27, "r²SCAN": 1.93}, {"member": "25%: a dangling bond on Si, backed by three N, with Al₀.₂₅Ga₀.₇₅N", "note": "With the passivant: In r²SCAN charge 0 lies 0.15 eV lower, by its relaxation alone, once the defect has moved to a site nearby, which isn't counted here. With the passivant: In HSE06's charge +2 the stack's own anions have bonded to each other (N273–N283), which takes two holes. A level that makes such a bond may be the stack's own, and the search reaches it beside only some defects. ", "HSE06": 2.83, "HISS": 3.37, "TASK": 2.49, "r²SCAN": 2.13}], "agreement": {"margin": 0.05, "HISS against HSE06": {"on_each_member's_sign": {"agree": 2, "disagree": 0}, "on_each_pair's_order": {"agree": 1, "disagree": 0}, "mean_difference": 0.52, "mean_absolute_difference_as_percent_of_the_mean_size": 19.1, "mean_absolute_difference_in_changes_between_members_as_percent_of_their_mean_size": 19.0}, "TASK against HSE06": {"on_each_member's_sign": {"agree": 2, "disagree": 0}, "on_each_pair's_order": {"agree": 1, "disagree": 0}, "mean_difference": -0.345, "mean_absolute_difference_as_percent_of_the_mean_size": 12.7, "mean_absolute_difference_in_changes_between_members_as_percent_of_their_mean_size": 4.8}, "r²SCAN against HSE06": {"on_each_member's_sign": {"agree": 2, "disagree": 0}, "on_each_pair's_order": {"agree": 1, "disagree": 0}, "mean_difference": -0.695, "mean_absolute_difference_as_percent_of_the_mean_size": 25.5, "mean_absolute_difference_in_changes_between_members_as_percent_of_their_mean_size": 4.8}}}, {"quantity": "the level −1/−2 with the passivant, in eV over the valence edge of the material that each member names", "methods_and_checks": [{"for": ["0%: a dangling bond on Si, backed by three N, with GaN"], "about": "Plane-wave PAW DFT, with waves that fade out about a cutoff of 510 eV and end at 561, the one k-point (¼, ¼, ¼) and 0.01 eV of Gaussian smearing. The meta-GGA r²SCAN and the screened hybrid HSE06 each relaxed all the atoms, at a fixed lattice. The learned potential PET-MAD proposed the forms. Each defect is in its lowest held charge, and a group such as OH is whole unless a note says otherwise. A layer's band edges are calculated apart, in the same functional on a k-mesh, and lined up by the potential at its inner atoms. They are the bulk material's, and lack a thin layer's confinement, though a monolayer's are those of the lone sheet. A crystal's have r²SCAN's shift from spin–orbit coupling, which nothing else has, and a glass's lie in the tails of its bands. Against 10 measured activation energies of H₂'s reaction with dangling bonds and of the H's loss, with zero-point terms, HSE06 was 0.35 eV off on average (16% of their size). That missed our marks, but beat predicting no change between like cases. The others' mean misses were: HISS 0.36 eV (17%), r²SCAN 0.39 eV (18%). At the Si and Ge of a channel, its barriers counted from H₂ in the gas were on average 0.33 eV too low (21%), and its energies to free an H atom 0.48 eV too high (18%). Some of the measured barriers count from H₂ dissolved in the oxide, which could move that first error by 0.1 eV (6%) either way. Those are all in Si, SiGe, SiC or SiO₂, and no other material's, passivant's or step's energy was checked. r²SCAN's anharmonic X–H stretches were on average 2.6% from 12 measured ones, some of them on free surfaces. That failed our check, as it did no better between like cases than predicting no change. Against 10 measured levels of dangling bonds at Si and SiC under SiO₂, HSE06 was 0.58 eV off on average (28% of the gap). That failed our check, as it did no better between like cases than predicting no change. On Si its +1/0 levels were on average 0.31 eV too low (28%), and its 0/−1 levels 0.13 eV too high (12%). On SiC those of a C adatom over a second-layer C, which may not be the measured centre, were 2.01 eV too high (62%). On the hollow site, which was tried afterwards, its +1/0 level was 0.43 eV too low (13%), and its 0/−1 level 0.92 eV too high (28%). Against 46 measured levels of main-group defects in bulk crystals, placed in the middle of such stacks' channels, HSE06 gave a value for 43, and was 0.13 eV off on average (7% of the gap). That missed our marks, but beat predicting no change between like cases. Against 24 measured levels of transition metals placed likewise, HSE06 was 0.18 eV off on average (13% of the gap). That passed our check. Against 9 measured levels in insulators, which are less surely assigned, HSE06 gave a value for 7, and was 0.54 eV off on average (8% of the insulator's calculated gap), mostly too low. That missed our marks, but beat predicting no change between like cases. Against 36 measured valence offsets at insulators, HSE06 was 0.73 eV off on average (36% of their size), mostly too low. That missed our marks, but beat predicting no change between like cases. HSE06's isotropic hyperfine couplings were a median of 22% from 9 measured ones. That missed our marks, but beat predicting no change between like cases. For Si₃N₄ on the polar faces of GaN, the HSE06 barrier for holes from amorphous Si₃N₄ into GaN, at its (0001) face, is 0.10 eV (23%) over the median of 4 laboratories' measurements, which span 1.6 eV. For Si₃N₄ on the polar faces of GaN, the HSE06 barrier for holes from GaN into amorphous Si₃N₄, at its (000-1) face, is 0.51 eV (11% of the latter layer's calculated gap) under the median of 2 laboratories' measurements. At the nitride's K centre (a dangling bond on Si with three N behind it), HSE06 had the neutral's spin on that Si, as measured, at 6 of 6 sites, and the measured negative U at 2 of 6 sites (with no value at 1). The mean of its two levels was 1.22 eV too low (27% of the gap). This is no independent check. "}, {"for": ["25%: a dangling bond on Si, backed by three N, with Al₀.₂₅Ga₀.₇₅N"], "about": "Plane-wave PAW DFT, with waves that fade out about a cutoff of 510 eV and end at 561, the one k-point (¼, ¼, ¼) and 0.01 eV of Gaussian smearing. The meta-GGA r²SCAN and the screened hybrid HSE06 each relaxed all the atoms, at a fixed lattice. The learned potential PET-MAD proposed the forms. Each defect is in its lowest held charge, and a group such as OH is whole unless a note says otherwise. A layer's band edges are calculated apart, in the same functional on a k-mesh, and lined up by the potential at its inner atoms. They are the bulk material's, and lack a thin layer's confinement, though a monolayer's are those of the lone sheet. A crystal's have r²SCAN's shift from spin–orbit coupling, which nothing else has, and a glass's lie in the tails of its bands. Against 10 measured activation energies of H₂'s reaction with dangling bonds and of the H's loss, with zero-point terms, HSE06 was 0.35 eV off on average (16% of their size). That missed our marks, but beat predicting no change between like cases. The others' mean misses were: HISS 0.36 eV (17%), r²SCAN 0.39 eV (18%). At the Si and Ge of a channel, its barriers counted from H₂ in the gas were on average 0.33 eV too low (21%), and its energies to free an H atom 0.48 eV too high (18%). Some of the measured barriers count from H₂ dissolved in the oxide, which could move that first error by 0.1 eV (6%) either way. Those are all in Si, SiGe, SiC or SiO₂, and no other material's, passivant's or step's energy was checked. r²SCAN's anharmonic X–H stretches were on average 2.6% from 12 measured ones, some of them on free surfaces. That failed our check, as it did no better between like cases than predicting no change. Against 10 measured levels of dangling bonds at Si and SiC under SiO₂, HSE06 was 0.58 eV off on average (28% of the gap). That failed our check, as it did no better between like cases than predicting no change. On Si its +1/0 levels were on average 0.31 eV too low (28%), and its 0/−1 levels 0.13 eV too high (12%). On SiC those of a C adatom over a second-layer C, which may not be the measured centre, were 2.01 eV too high (62%). On the hollow site, which was tried afterwards, its +1/0 level was 0.43 eV too low (13%), and its 0/−1 level 0.92 eV too high (28%). Against 46 measured levels of main-group defects in bulk crystals, placed in the middle of such stacks' channels, HSE06 gave a value for 43, and was 0.13 eV off on average (7% of the gap). That missed our marks, but beat predicting no change between like cases. Against 24 measured levels of transition metals placed likewise, HSE06 was 0.18 eV off on average (13% of the gap). That passed our check. Against 9 measured levels in insulators, which are less surely assigned, HSE06 gave a value for 7, and was 0.54 eV off on average (8% of the insulator's calculated gap), mostly too low. That missed our marks, but beat predicting no change between like cases. Against 36 measured valence offsets at insulators, HSE06 was 0.73 eV off on average (36% of their size), mostly too low. That missed our marks, but beat predicting no change between like cases. HSE06's isotropic hyperfine couplings were a median of 22% from 9 measured ones. That missed our marks, but beat predicting no change between like cases. For Si₃N₄ on the polar faces of Al₀.₂₅Ga₀.₇₅N, the HSE06 barrier for holes from Al₀.₂₅Ga₀.₇₅N into amorphous Si₃N₄, at its (0001) face, is 0.83 eV (19% of the latter layer's calculated gap) under one laboratory's measurement. For Si₃N₄ on the polar faces of Al₀.₂₅Ga₀.₇₅N, the HSE06 barrier for electrons from Al₀.₂₅Ga₀.₇₅N into amorphous Si₃N₄, at its (0001) face, is 0.70 eV (94%) over one laboratory's measurement. At the nitride's K centre (a dangling bond on Si with three N behind it), HSE06 had the neutral's spin on that Si, as measured, at 6 of 6 sites, and the measured negative U at 2 of 6 sites (with no value at 1). The mean of its two levels was 1.22 eV too low (27% of the gap). This is no independent check. "}], "members": [{"member": "0%: a dangling bond on Si, backed by three N, with GaN", "note": "With the passivant: In HSE06's charge +2 the stack's own anions have bonded to each other (N273–N283), which takes two holes. A level that makes such a bond may be the stack's own, and the search reaches it beside only some defects. ", "HSE06": 3.33, "HISS": 3.85, "TASK": 3.06, "r²SCAN": 2.78}, {"member": "25%: a dangling bond on Si, backed by three N, with Al₀.₂₅Ga₀.₇₅N", "note": "With the passivant: In r²SCAN charge 0 lies 0.15 eV lower, by its relaxation alone, once the defect has moved to a site nearby, which isn't counted here. With the passivant: In HSE06's charge +2 the stack's own anions have bonded to each other (N273–N283), which takes two holes. A level that makes such a bond may be the stack's own, and the search reaches it beside only some defects. ", "HSE06": 3.58, "HISS": 4.13, "TASK": 3.33, "r²SCAN": 3.04}], "agreement": {"margin": 0.05, "HISS against HSE06": {"on_each_member's_sign": {"agree": 2, "disagree": 0}, "on_each_pair's_order": {"agree": 1, "disagree": 0}, "mean_difference": 0.535, "mean_absolute_difference_as_percent_of_the_mean_size": 15.5, "mean_absolute_difference_in_changes_between_members_as_percent_of_their_mean_size": 12.0}, "TASK against HSE06": {"on_each_member's_sign": {"agree": 2, "disagree": 0}, "on_each_pair's_order": {"agree": 1, "disagree": 0}, "mean_difference": -0.26, "mean_absolute_difference_as_percent_of_the_mean_size": 7.5, "mean_absolute_difference_in_changes_between_members_as_percent_of_their_mean_size": 8.0}, "r²SCAN against HSE06": {"on_each_member's_sign": {"agree": 2, "disagree": 0}, "on_each_pair's_order": {"agree": 1, "disagree": 0}, "mean_difference": -0.545, "mean_absolute_difference_as_percent_of_the_mean_size": 15.8, "mean_absolute_difference_in_changes_between_members_as_percent_of_their_mean_size": 4.0}}}]}